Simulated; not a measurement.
{"formula": "CoSb3", "space_group": "Im-3", "property": "sound speeds, the Debye temperature, and rough estimates of the thermal conductivity", "method": {"name": "Christoffel's equation for sound, starting from the crystal as relaxed in vdW-DF2", "program": "VASP 6.6.1", "run_in": "vdW-DF2", "by_quantity": ["Debye temperature, longitudinal speed of sound, transverse speed of sound: vdW-DF2, from the elastic constants"], "in_general": "The elastic constants, from strained cells in the ground state's own method, give the speeds and the Debye temperature. Cahill's model gives the conductivity of a glass, and Slack's formula a rough one for the crystal, with no scattering calculated and the anharmonicity guessed from Poisson's ratio. In our test on 51 measured crystals, with r²SCAN's elastic constants, Slack's was typically off by a factor of 2.6, either way. The ground state's own program gives the stresses. Our own scripts fit the elastic constants to them, and apply the published formulas."}, "structure": {"cell": {"a": 9.467}, "sites": [["Co", "8c", 0.25, 0.25, 0.25], ["Sb", "24g", 0, 0.1575, 0.3338]], "relaxed_in": "vdW-DF2", "starting_structure": "a measured one from the Crystallography Open Database"}, "values": {"longitudinal_sound_speed_of_a_polycrystal_in_km/s": 4.23, "shear_sound_speed_of_a_polycrystal_in_km/s": 2.58, "Debye_mean_of_the_sound_speeds_in_km/s": 2.84, "highest_sound_speed_in_any_direction_in_km/s": 4.45, "lowest_sound_speed_in_any_direction_in_km/s": 2.42, "acoustic_impedance_of_a_polycrystal_in_MRayl": 28.1, "Debye_temperature_from_the_elastic_constants_in_K": 284, "least_lattice_thermal_conductivity_at_300_K_by_Cahill's_model_in_W/(m_K)": 0.56, "lattice_thermal_conductivity_at_300_K_by_Slack's_formula_in_W/(m_K)": null}, "notes_on_the_results": {"notes": ["Sound, from the elastic constants by VASP's vdW-DF2: in a polycrystal 4.23 km/s lengthwise and 2.58 in shear, from a bulk modulus of 60.0 GPa, a shear modulus of 44.3 GPa and a density of 6.64 g/cm³. Its acoustic impedance is 28.1 MRayl.", "The three waves' speeds in km/s are 4.45, 2.42 and 2.42 along a. Over all directions they range from 2.42 to 4.45.", "Debye temperature: 284 K, from a mean speed of 2.84 km/s, which is over the single crystal's directions and weights the slowest waves most.", "Cahill's model gives 0.56 W/(m K) at 300 K for the conductivity that its lattice would have as a glass, which is roughly the least that it could have.", "In vdW-DF2 it is a metal, whose electrons carry and scatter heat, so Slack's estimate is left out."]}, "run_times": {"this_calculation": ["The learned potential PET-OMat, finite-difference Hessian to precondition DFT's relaxation, 2 runs (16 atoms): 11 to 12 s each on 4 vCPUs (AMD EPYC).", "VASP, vdW-DF2 relaxation in a fixed cell for the elastic constants, 2 runs (16 atoms, 7×7×7 k-mesh): 40 min (3 steps) and 54 min (4 steps) on 32 vCPUs (AMD EPYC).", "Together these used 50 vCPU-hours."]}}